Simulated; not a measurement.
{"formula": "Sr4Bi2O", "space_group": "P2_1/m", "property": "Seebeck coefficient against doping and temperature", "of": {"carriers": "holes"}, "method": {"name": "Boltzmann equation at a constant relaxation time, on HSE06's bands with spin–orbit coupling, as our own script fitted them to its levels and r²SCAN's", "program": "The DFT code and BoltzTraP2 26.3.1", "known_error": "In our tests on 16 doped crystals with gaps under 1 eV in r²SCAN, it missed 66 measured coefficients by 20 μV/K in the median, and nine in ten by under 70. Our checks add no k-points between the lines that a note describes, so a value can occasionally be off by several times what they show, above all where many bands cross near an edge, as in a supercell."}, "notes": ["The undoped values hang on the gap, and the coefficient above all on the assumption that electrons and holes have the same relaxation time. At 300 K they hold only for a perfect crystal, since a real one's defects can outnumber so few carriers.", "Each mass is that of one parabolic band with as many holes and the same conductivity or Seebeck coefficient. Those are of the holes alone, and count the undoped crystal's own among them.", "The values without an axis are for grains of all orientations side by side. In so low a symmetry the axes are the conductivity's principal ones, which are found anew at each doping and temperature.", "While one sign of carrier conducts, the coefficient depends on how the relaxation time changes with energy, and not on its length. The second set of values has scattering in proportion to the density of states, which in doped crystals missed measurements by more, nearly always falling short, and sometimes had the wrong sign.", "Doping only moves the Fermi level in the static crystal's bands, which is crude at 10²¹ per cm³. Phonon drag and polarons are left out, and whether the crystal can be so doped or so heated isn't calculated.", "The remaining notes are on the crystal's structure and ground state.", "The ground state's two gaps alone don't show whether spin–orbit coupling has inverted the bands.", "Without spin–orbit coupling, the gap in r²SCAN+rVV10 of a compound of Pb, Bi or Po can be far wider than the real one, as it is in PbTe and Bi₂Te₃.", "With spin–orbit coupling a gap in r²SCAN+rVV10 is usually too narrow, unless the bands are inverted, so it needn't be nearer the real one than the gap without."], "caution": "Some of these results are doubtful; see the notes after them.", "structure": {"cell": {"a": 7, "b": 7.338, "c": 9.875, "beta": 110.8}, "sites": [["Sr", "2e", 0.0744, 0.25, 0.3461], ["Sr", "2e", 0.1292, 0.25, 0.953], ["Sr", "4f", 0.4925, 0.5085, 0.7327], ["Bi", "2e", 0.6936, 0.25, 0.0342], ["Bi", "2e", 0.8046, 0.25, 0.5829], ["O", "2e", 0.2852, 0.25, 0.2097]], "relaxed_in": "r²SCAN+rVV10", "starting_structure": "a calculated one from the Alexandria database"}, "values": {"net_doping_per_cm3": [1e+18, 1e+19, 1e+20, 1e+21], "seebeck_coefficient_microvolt_per_K": {"300 K": [300, 158, 79, 27], "600 K": [-32, 244, 147, 49], "900 K": [-85, 69, 193, 69]}, "seebeck_coefficient_with_scattering_by_density_of_states_microvolt_per_K": {"300 K": [null, 46, 4, -20], "600 K": [-157, -55, 17, -20], "900 K": [-105, -130, -27, -19]}, "seebeck_coefficient_by_axis_microvolt_per_K": {"best conducting": {"300 K": [309, 159, 73, 20], "600 K": [53, 263, 136, 38], "900 K": [-128, 176, 184, 53]}, "second": {"300 K": [262, 129, 93, 37], "600 K": [-127, 197, 167, 69], "900 K": [-141, -29, 204, 95]}, "third": {"300 K": [337, 204, 83, 31], "600 K": [null, 240, 160, 53], "900 K": [59, 4, 206, 72]}}, "conductivity_over_relaxation_time_1e18_per_ohm_m_s": {"300 K": [0.12, 0.92, 4.9, 24], "600 K": [0.32, 0.64, 4.3, 22], "900 K": [1.0, 0.91, 3.5, 19]}, "conductivity_over_relaxation_time_by_axis_1e18_per_ohm_m_s": {"best conducting": {"300 K": [0.23, 1.8, 9.3, 35], "600 K": [0.39, 1.2, 7.8, 32], "900 K": [1.2, 1.2, 6.1, 28]}, "second": {"300 K": [0.095, 0.6, 2.9, 19], "600 K": [0.32, 0.41, 2.7, 17], "900 K": [1.1, 0.79, 2.3, 15]}, "third": {"300 K": [0.041, 0.37, 2.5, 18], "600 K": [0.25, 0.35, 2.4, 16], "900 K": [0.78, 0.76, 2.2, 14]}}, "undoped_seebeck_coefficient_microvolt_per_K": {"300 K": -149, "600 K": -112, "900 K": -99}, "undoped_seebeck_coefficient_with_scattering_by_density_of_states_microvolt_per_K": {"300 K": -254, "600 K": -141, "900 K": -100}, "undoped_seebeck_coefficient_by_axis_microvolt_per_K": {"best conducting": {"300 K": null, "600 K": -113, "900 K": -145}, "second": {"300 K": -213, "600 K": -171, "900 K": -148}, "third": {"300 K": null, "600 K": -24, "900 K": 48}}, "undoped_conductivity_over_relaxation_time_1e18_per_ohm_m_s": {"300 K": 0.034, "600 K": 0.37, "900 K": 1.1}, "undoped_conductivity_over_relaxation_time_by_axis_1e18_per_ohm_m_s": {"best conducting": {"300 K": 0.041, "600 K": 0.43, "900 K": 1.3}, "second": {"300 K": 0.037, "600 K": 0.4, "900 K": 1.1}, "third": {"300 K": 0.024, "600 K": 0.28, "900 K": 0.78}}, "undoped_carriers_of_each_sign_per_cm3": {"300 K": 6.3e+16, "600 K": 1.1e+18, "900 K": 4.9e+18}, "fermi_level_below_the_valence_band_top_eV": {"300 K": [-0.02, 0.05, 0.16, 0.4], "600 K": [-0.11, -0.02, 0.13, 0.38], "900 K": [-0.17, -0.1, 0.08, 0.35]}, "conductivity_mass_in_electron_masses": {"300 K": [0.23, 0.31, 0.58, 1.2], "600 K": [0.44, 0.47, 0.66, 1.3], "900 K": [0.67, 0.68, 0.81, 1.5]}, "seebeck_mass_in_electron_masses": {"300 K": [0.24, 0.31, 0.59, 0.9], "600 K": [0.43, 0.46, 0.64, 0.83], "900 K": [0.6, 0.61, 0.7, 0.79]}, "highest_power_factor_over_relaxation_time_1e10_W_per_m_K2_s": {"300 K": 3.1, "600 K": 9.8, "900 K": 15}, "doping_at_that_power_factor_per_cm3": {"300 K": 2e+20, "600 K": 2e+20, "900 K": 3e+20}, "seebeck_coefficient_at_that_power_factor_microvolt_per_K": {"300 K": 67, "600 K": 114, "900 K": 142}, "with_a_coefficient_of_at_least_100_microvolt_per_K": {"highest_power_factor_over_relaxation_time_1e10_W_per_m_K2_s": {"300 K": 2.7}, "doping_at_that_power_factor_per_cm3": {"300 K": 4e+19}, "seebeck_coefficient_at_that_power_factor_microvolt_per_K": {"300 K": 101}}, "gap_of_these_bands_eV": 0.14}, "ground_state": {"method": "r²SCAN+rVV10", "program": "dft", "energy_above_hull_meV_per_atom": 85, "magnetic_order": "none"}, "notes_on_the_results": {"notes": ["The bands are r²SCAN's, corrected by a fit to HSE06's own levels at 36 k-points. Near the edges the fit misses a point that is left out of it by about 6 meV, on average.", "The bands have a gap of 0.14 eV, against a gap of 0.17 eV in r²SCAN with spin–orbit coupling. A narrow gap or an overlap can change much with the method, and these results with it. HSE06 was made self-consistent on a thin k-mesh, which can widen a narrow gap by about 0.05 eV.", "Within 0.3 eV of their top, the valence bands have maxima at Γ (one valley) and at Γ (one valley, 0.29 eV lower).", "The sums count the calculated bands' states within 1.2 eV of the band edges, with BoltzTraP2's limit on the Fermi function's argument (fd._FD_XMAX) set to 60. For the second set, our script finds the mean squared velocity at each energy in bins of 0.005 meV, on up to eight randomly shifted k-meshes.", "BoltzTraP2 interpolated the bands from 481 k-points that symmetry leaves distinct, and misses further points near the edges by about 1 meV. The crystal's lattice planes lie up to 9.2 Å apart, so each k-point near a band edge was put on a line of 12 across the zone, at right angles to those planes. As a check, the sums were repeated with lines of half as many, and with a Fourier series that is smoother from one line to the next, and on a coarser mesh of the interpolated bands, each time with other random shifts. That changes the given tables of Seebeck coefficients and conductivities by 5% or less, with a coefficient's size taken as at least 86 μV/K and at most 500. Any that it changes by over 5%, or doesn't give, is null, as is an axis's coefficient wherever its conductivity is. So is any mass or power factor that rests on one, or itself changes by over 10%, or whose best doping isn't settled.", "The undoped crystal's own electrons and holes change the coefficient by 10 μV/K or more up to 10¹⁸ per cm³ at 300 K, up to 10¹⁹ at 600 K and up to 10¹⁹ at 900 K, and the second set's often at heavier doping and lower temperature too. Those values, of which some even have their sign reversed, hang on the gap, and on giving electrons and holes the same relaxation time.", "The highest power factor is sought among the dopings of 10¹⁷ to 10²¹ per cm³ that give the coefficient the carriers' own sign, and leave the Fermi level within 0.5 eV of the gap. At 300 K its coefficient is under 100 μV/K in size, so the carriers' own conduction of heat would leave a poor thermoelectric.", "The remaining notes are on the crystal's structure and ground state.", "The crystal lies 85 meV per atom above another structure of this formula, one from the Materials Project in space group I4mm."]}, "run_times": {"this_property": ["r²SCAN single point (14 atoms, 24 k-points): 15 s on 4 vCPUs (AMD EPYC).", "r²SCAN single point (14 atoms, 90 k-points): 16 s on 16 vCPUs (AMD EPYC).", "r²SCAN single point with band energies (14 atoms, 60 k-points, bands at 101 k-points): 22 s on 16 vCPUs (AMD EPYC).", "r²SCAN single point with band energies (14 atoms, 60 k-points, bands at 5 k-points): 24 s on 4 vCPUs (AMD EPYC).", "r²SCAN+SOC single point with band energies, 6 runs (14 atoms, 54 k-points): from 12 s (bands at 4 k-points) to 65 s (bands at 48 k-points) on 16 vCPUs, summing to 3.6 min.", "Gaussian-process model of a hybrid's correction to the bands, 3 runs: 1 s each on 4 vCPUs (AMD EPYC), summing to 3 s.", "HSE06+SOC single point with band energies, 3 runs (14 atoms, 12 k-points, light settings): from 72 s (bands at 9 k-points) to 1.7 min (bands at 12 k-points) on 32 vCPUs (Intel Xeon), summing to 4.4 min.", "r²SCAN+SOC single point with band energies, 4 runs (14 atoms, 54 k-points, bands at 93 k-points): 59 s to 4.0 min each on 16 vCPUs (Intel Xeon), summing to 8.9 min.", "BoltzTraP2, band interpolation and Boltzmann transport, 4 runs (14 atoms, 6 bands): from 13 s to 24 s (both of those: 481 irreducible k-points) on 4 vCPUs (AMD EPYC), summing to 81 s.", "BoltzTraP2, band interpolation and search for valleys (14 atoms, 6 bands, 115 irreducible k-points): 7 s on 4 vCPUs (AMD EPYC).", "Together these used 6.0 vCPU-hours."]}}